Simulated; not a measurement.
{"formula": "Cd6SnO8", "space_group": "Fm-3m", "property": "band gap under pressure", "method": {"name": "r²SCAN, from cells of slightly less and more volume with the shape and atoms relaxed, at 0 K", "program": "dft", "known_error": "In our tests of r²SCAN on nine mostly stiff crystals without moments, the gap's dE/d ln V was on average 1.0 eV from the measured one and its dE/dP 7 meV per GPa, though a soft crystal's error per GPa can be many times that."}, "notes": ["The slopes leave out spin–orbit coupling, which can change them.", "The remaining notes are on the crystal's structure and ground state.", "The gap of an oxide of Zn, Cd, In or tetravalent Sn in r²SCAN is often half the real one."], "structure": {"cell": {"a": 9.37}, "sites": [["Cd", "24d", 0, 0.25, 0.25], ["Sn", "4a", 0, 0, 0], ["O", "8c", 0.25, 0.25, 0.25], ["O", "24e", 0.2224, 0, 0]], "relaxed_in": "r²SCAN", "starting_structure": "a calculated one from the Open Quantum Materials Database"}, "values": {"gap_slope_with_pressure_meV_per_GPa": 19.9, "gap_slope_with_log_volume_eV": -2.61, "least_direct_gap_slope_with_log_volume_eV": -2.61, "hydrostatic_bulk_modulus_GPa": 132}, "ground_state": {"method": "r²SCAN", "program": "dft", "energy_above_hull_meV_per_atom": 15, "band_gap_eV": 0.57, "band_gap_with_spin_orbit_eV": 0.55, "magnetic_order": "none"}, "notes_on_the_results": {"notes": ["With 2% less and more volume (steps of 0.02 in ln V), and the shape and atoms relaxed, the pressure changes by +2.75 and −2.51 GPa, which is a bulk modulus of 132 GPa.", "The r²SCAN gap changes by +52 meV when squeezed and by −53 meV when stretched, so dE/d ln V is −2.61 eV and dE/dP is 19.9 meV per GPa.", "The gap stays direct, so the least direct gap has nearly the same slope."]}, "run_times": {"this_property": ["r²SCAN relaxation in a fixed cell, 3 runs (15 atoms, 6×6×6 k-mesh): from 4 s (1 step) to 10 s (3 steps) on 16 vCPUs, summing to 18 s.", "r²SCAN single point with band energies, 3 runs (15 atoms, 5×5×5 k-mesh, bands at 22 k-points): 7 s each on 4 vCPUs (AMD EPYC), summing to 21 s.", "Together these used 6.2 vCPU-minutes."]}}